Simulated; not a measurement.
{"formula": "Tl2USbTe4", "space_group": "P2/m", "property": "band gap", "method": {"name": "HSE06, without phonons or spin–orbit coupling", "program": "dft", "known_error": "We have no test on such magnets, and in our tests on four magnetic dioxides of actinides HSE06 missed the measured gap by 0.3 eV on average."}, "notes": ["Whether the gap is direct is judged in the zone of the magnetic cell, which is twice as large as the crystal's primitive cell and folds its bands.", "Spin–orbit coupling, which is left out, may narrow or close this gap.", "In our tests on 202 insulators with thallium, it took 0.15 eV off the gap in the median, and up to 1.0.", "HSE06 with spin–orbit coupling isn't set up here for magnets.", "The remaining notes are on the crystal's structure and ground state.", "A partly filled 5f shell has several states in r²SCAN, and a calculation can end in one that is up to 0.1 eV per atom above the lowest, with another gap and another ranking of the magnetic orders. In our tests, r²SCAN's volumes for metals with moments on uranium ran from 4% too small to 7% too large.", "DFT can miss strong correlation in the 5f bands of uranium, so the real states at the Fermi level may be quite different.", "r²SCAN+rVV10 can give a metal moments that are too large, or that the real one lacks, and can choose the wrong order."], "caution": "The crystal's structure or ground state is in some doubt; see the notes after the results.", "values": {"band_gap_eV": 0.61, "gap_type": "indirect", "least_direct_gap_eV": 0.75, "band_gap_with_spin_orbit_eV": null}, "structure": {"cell": {"a": 7.855, "b": 4.476, "c": 8.345, "beta": 107.89}, "sites": [["Tl", "1a", 0, 0, 0], ["Tl", "1e", 0.5, 0.5, 0], ["U", "1f", 0, 0.5, 0.5], ["Sb", "1g", 0.5, 0, 0.5], ["Te", "2m", 0.2449, 0, 0.7207], ["Te", "2n", 0.2655, 0.5, 0.2825]], "relaxed_in": "r²SCAN+rVV10", "starting_structure": "a calculated one from the Alexandria database"}, "ground_state": {"method": "r²SCAN+rVV10", "program": "dft", "energy_above_hull_meV_per_atom": 36, "band_gap_eV": 0.0, "band_gap_with_spin_orbit_eV": 0.0, "magnetic_order": "antiferromagnetic", "kind_of_order_is_decided_in_this_method": false}, "notes_on_the_results": {"notes": ["The structure was relaxed as a metal's, since r²SCAN+rVV10 leaves it no gap.", "The remaining notes are on the crystal's structure and ground state.", "The ground state's moments on uranium are the spins alone, without the orbital moments that spin–orbit coupling brings. The real moments on uranium, and their order, may be quite different, and in many such metals they vanish.", "The magnetic order is undecided, since the lowest states are too close to rank with confidence.", "The magnetic order is in doubt, since the runs that ranked the orders may have filled the orbitals differently.", "An earlier run with moments ended about 83 meV per atom below the ground state that is given, in a state of the electrons that the final runs didn't find again. So the crystal's energy is probably too high by about that, and the differences between its magnetic orders are in doubt.", "The ground state's bands, in r²SCAN+rVV10, touch or overlap only slightly, and that functional can close a real gap.", "Spin–orbit coupling takes the ground state's density of states at the Fermi level from 0.06 to 0.16 per eV per atom."]}, "run_times": {"this_property": ["HSE06 single point with band energies, 3 runs (16 atoms, 30 k-points, spin-polarised): from 23 min (bands at 5 k-points) to 28 min (bands at 7 k-points) on 32 vCPUs, summing to 76 min.", "PBEsol+U single point, 2 runs (16 atoms, 6 k-points, spin-polarised): 8 to 93 s each on 4 vCPUs (AMD EPYC).", "PBEsol+U search for the lowest filling of the orbitals (16 atoms, 6 k-points, spin-polarised, light settings): 41 s on 4 vCPUs (AMD EPYC).", "Together these used 41 vCPU-hours."]}}